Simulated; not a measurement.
{"formula": "SrCrVO5", "space_group": "C2/c", "property": "infrared spectrum", "method": {"name": "r²SCAN+U (U = 1 eV on Cr and 1 eV on V), from the harmonic vibrations at Γ and the Born charges, with those charges from Berry phases, and with the electronic permittivity in HSE06", "program": "dft", "known_error": "In our tests of r²SCAN on 200 measured infrared and Raman lines of 41 crystals, half of the frequencies were within 1.6% and nine in ten within 7%, soft ones worst, but no intensity was compared with a measurement; none of those tests was on a magnet."}, "notes": ["In our tests HSE06's electronic permittivity was 5% below the measured one in MnO, and 7 to 25% below PBEsol+U's in four oxides.", "By symmetry, the optical modes are 9Ag + 12Bg, seen in Raman spectra alone; and 11Au + 13Bu, seen in infrared spectra alone.", "Only a few kinds of bond are examined in naming a mode's motion, so it may also stretch others.", "The lines are at their harmonic, transverse frequencies. Stability away from Γ wasn't calculated. Intensities are areas, averaged over directions and for a mole of the formula as it's written. A relative one has the largest as 100, and is null where symmetry forbids the line. Brackets give the direction of the field that is absorbed. Only the main shares of the kinetic energy are given.", "The remaining notes are on the crystal's structure and ground state.", "In our tests on oxides, the gap in r²SCAN with a U missed measured ones by 0.5 eV on average, and was about as often too wide as too narrow.", "r²SCAN+U can choose the wrong magnetic order, or give one to a crystal that really has none."], "values": {"infrared_active_lines": 24, "strongest_line_cm-1": 594, "its_intensity_km_per_mol": 1959, "total_intensity_km_per_mol": 7780, "highest_polar_longitudinal_frequency_cm-1": 914, "lines": [{"frequency_cm-1": 63, "symmetry": "Bg", "relative_intensity": null, "raman_active": true, "kinetic_energy": "Sr 78%"}, {"frequency_cm-1": 84, "symmetry": "Bg", "relative_intensity": null, "raman_active": true, "kinetic_energy": "O 66%, V 20%"}, {"frequency_cm-1": 97, "symmetry": "Bu (⊥ b)", "relative_intensity": 4, "raman_active": false, "kinetic_energy": "Sr 61%, O 19%, Cr 16%"}, {"frequency_cm-1": 133, "symmetry": "Ag", "relative_intensity": null, "raman_active": true, "kinetic_energy": "Sr 62%, O 22%, V 16%"}, {"frequency_cm-1": 148, "symmetry": "Bg", "relative_intensity": null, "raman_active": true, "kinetic_energy": "Sr 77%"}, {"frequency_cm-1": 158, "symmetry": "Bu (⊥ b)", "relative_intensity": 3, "raman_active": false, "kinetic_energy": "Sr 62%, O 17%"}, {"frequency_cm-1": 172, "symmetry": "Au (∥ b)", "relative_intensity": 0, "raman_active": false, "kinetic_energy": "Cr 33%, O 32%, Sr 27%"}, {"frequency_cm-1": 193, "symmetry": "Bu (⊥ b)", "relative_intensity": 1, "raman_active": false, "kinetic_energy": "O 63%, Cr 31%"}, {"frequency_cm-1": 196, "symmetry": "Ag", "relative_intensity": null, "raman_active": true, "kinetic_energy": "O 38%, Sr 32%, V 30%"}, {"frequency_cm-1": 201, "symmetry": "Au (∥ b)", "relative_intensity": 5, "raman_active": false, "kinetic_energy": "O 47%, Sr 33%"}, {"frequency_cm-1": 203, "symmetry": "Bg", "relative_intensity": null, "raman_active": true, "kinetic_energy": "O 78%, Sr 16%"}, {"frequency_cm-1": 236, "symmetry": "Bg", "relative_intensity": null, "raman_active": true, "kinetic_energy": "V 46%, O 41%"}, {"frequency_cm-1": 240, "symmetry": "Bu (⊥ b)", "relative_intensity": 4, "raman_active": false, "kinetic_energy": "O 44%, V 30%, Cr 22%"}, {"frequency_cm-1": 248, "symmetry": "Ag", "relative_intensity": null, "raman_active": true, "kinetic_energy": "O 92%"}, {"frequency_cm-1": 257, "symmetry": "Bu (⊥ b)", "relative_intensity": 7, "raman_active": false, "kinetic_energy": "Cr 43%, O 35%, V 19%"}, {"frequency_cm-1": 265, "symmetry": "Bg", "relative_intensity": null, "raman_active": true, "kinetic_energy": "O 77%, V 21%"}, {"frequency_cm-1": 268, "symmetry": "Au (∥ b)", "relative_intensity": 10, "raman_active": false, "kinetic_energy": "Cr 56%, O 40%"}, {"frequency_cm-1": 271, "symmetry": "Bu (⊥ b)", "relative_intensity": 5, "raman_active": false, "kinetic_energy": "O 79%, Cr 17%"}, {"frequency_cm-1": 277, "symmetry": "Au (∥ b)", "relative_intensity": 1, "raman_active": false, "kinetic_energy": "Cr 46%, O 38%"}, {"frequency_cm-1": 294, "symmetry": "Bg", "relative_intensity": null, "raman_active": true, "kinetic_energy": "O 97%"}, {"frequency_cm-1": 295, "symmetry": "Bu (⊥ b)", "relative_intensity": 11, "raman_active": false, "kinetic_energy": "O 56%, Cr 42%"}, {"frequency_cm-1": 298, "symmetry": "Bu (⊥ b)", "relative_intensity": 4, "raman_active": false, "kinetic_energy": "O 55%, Cr 42%"}, {"frequency_cm-1": 336, "symmetry": "Ag", "relative_intensity": null, "raman_active": true, "kinetic_energy": "O 99%"}, {"frequency_cm-1": 345, "symmetry": "Au (∥ b)", "relative_intensity": 9, "raman_active": false, "kinetic_energy": "O 62%, Cr 34%"}, {"frequency_cm-1": 389, "symmetry": "Bu (⊥ b)", "relative_intensity": 14, "raman_active": false, "kinetic_energy": "O 81%"}, {"frequency_cm-1": 389, "symmetry": "Ag", "relative_intensity": null, "raman_active": true, "kinetic_energy": "O 96%"}, {"frequency_cm-1": 390, "symmetry": "Au (∥ b)", "relative_intensity": 2, "raman_active": false, "kinetic_energy": "O 79%"}, {"frequency_cm-1": 398, "symmetry": "Au (∥ b)", "relative_intensity": 16, "raman_active": false, "kinetic_energy": "O 80%, Cr 18%"}, {"frequency_cm-1": 406, "symmetry": "Bu (⊥ b)", "relative_intensity": 0, "raman_active": false, "kinetic_energy": "O 77%, V 18%"}, {"frequency_cm-1": 408, "symmetry": "Ag", "relative_intensity": null, "raman_active": true, "kinetic_energy": "O 90%"}, {"frequency_cm-1": 412, "symmetry": "Bg", "relative_intensity": null, "raman_active": true, "kinetic_energy": "O 93%"}, {"frequency_cm-1": 412, "symmetry": "Au (∥ b)", "relative_intensity": 0, "raman_active": false, "kinetic_energy": "O 81%, Cr 15%"}, {"frequency_cm-1": 428, "symmetry": "Bg", "relative_intensity": null, "raman_active": true, "kinetic_energy": "O 83%, V 17%"}, {"frequency_cm-1": 470, "symmetry": "Ag", "relative_intensity": null, "raman_active": true, "kinetic_energy": "O 94%"}, {"frequency_cm-1": 492, "symmetry": "Au (∥ b)", "relative_intensity": 12, "raman_active": false, "kinetic_energy": "Cr 51%, O 48%"}, {"frequency_cm-1": 594, "symmetry": "Bu (⊥ b)", "relative_intensity": 100, "raman_active": false, "kinetic_energy": "O 80%, Cr 19%"}, {"frequency_cm-1": 707, "symmetry": "Bg", "relative_intensity": null, "raman_active": true, "kinetic_energy": "O 92%"}, {"frequency_cm-1": 765, "symmetry": "Bu (⊥ b)", "relative_intensity": 43, "raman_active": false, "kinetic_energy": "O 65%, V 34%", "motion": "stretches V–O"}, {"frequency_cm-1": 783, "symmetry": "Au (∥ b)", "relative_intensity": 71, "raman_active": false, "kinetic_energy": "O 67%, V 32%", "motion": "stretches V–O"}, {"frequency_cm-1": 801, "symmetry": "Ag", "relative_intensity": null, "raman_active": true, "kinetic_energy": "O 70%, V 30%", "motion": "stretches V–O"}, {"frequency_cm-1": 803, "symmetry": "Bu (⊥ b)", "relative_intensity": 68, "raman_active": false, "kinetic_energy": "O 69%, V 31%", "motion": "stretches V–O"}, {"frequency_cm-1": 804, "symmetry": "Bg", "relative_intensity": null, "raman_active": true, "kinetic_energy": "O 70%, V 30%", "motion": "stretches V–O"}, {"frequency_cm-1": 846, "symmetry": "Au (∥ b)", "relative_intensity": 5, "raman_active": false, "kinetic_energy": "O 96%", "motion": "stretches V–O"}, {"frequency_cm-1": 849, "symmetry": "Ag", "relative_intensity": null, "raman_active": true, "kinetic_energy": "O 98%", "motion": "stretches V–O"}, {"frequency_cm-1": 878, "symmetry": "Bg", "relative_intensity": null, "raman_active": true, "kinetic_energy": "O 74%, V 26%", "motion": "stretches V–O"}]}, "structure": {"cell": {"a": 6.864, "b": 9.081, "c": 7.202, "beta": 113.58}, "sites": [["Sr", "4e", 0, 0.3234, 0.25], ["Cr", "4a", 0, 0, 0], ["V", "4e", 0, 0.6861, 0.25], ["O", "4e", 0, 0.0634, 0.25], ["O", "8f", 0.0989, 0.2064, 0.61], ["O", "8f", 0.1901, 0.4283, 0.9108]], "relaxed_in": "r²SCAN+U (U = 1 eV on Cr and 1 eV on V)", "starting_structure": "a calculated one from the Alexandria database"}, "ground_state": {"method": "r²SCAN+U", "program": "dft", "energy_above_hull_meV_per_atom": 76, "magnetic_order": "antiferromagnetic"}, "notes_on_the_results": {"notes": ["The Born charges, as means over directions and each element's atoms, are 2.62 for Sr, 3.94 for Cr, 3.94 for V and −2.10 for O. A line's dipole needn't follow from the mean Born charges, since their principal values run from 2.74 to 5.07 for Cr and from −4.56 to −0.83 for O."]}, "run_times": {"this_property": ["r²SCAN+U finite-difference Γ-point phonons with their ground state (16 atoms, 120 k-points, spin-polarised): 24 min on 16 vCPUs (Intel Xeon).", "r²SCAN+U single point with Berry-phase polarisation, 28 runs (16 atoms, 245 k-points, spin-polarised): 37 s to 1.9 min each on 16 vCPUs (Intel Xeon), summing to 31 min.", "HSE06 single point (16 atoms, 45 k-points, spin-polarised): 71 s on 16 vCPUs (Intel Xeon).", "HSE06 DFPT permittivity and Born charges with their ground state (16 atoms, 45 k-points, further k-points of its own for the field's response, spin-polarised): 13 min on 32 vCPUs (Intel Xeon).", "Together these used 22 vCPU-hours."]}}